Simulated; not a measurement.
{"formula": "Mg2GeSe4", "space_group": "Pnma", "property": "relaxed structure and ground state", "method": {"name": "OFR2", "program": "VASP 6.6.1", "in_general": "The crystal is relaxed with density functional theory in VASP, a plane-wave PAW code, using OFR2, a meta-GGA functional that takes the density's Laplacian in place of the orbitals' kinetic energy, with spin. DFT starts from a learned potential's guess (PET-MAD or PET-OMat) where that lies near the starting structure, and from the starting structure too where the guess goes far. A few collinear magnetic orders are tried wherever a moment survives, and the relaxation keeps the starting symmetry unless such an order lowers it. All this is at 0 K, for perfectly ordered crystals, without zero-point energy, spin–orbit coupling, a Hubbard U or long-range dispersion forces. VASP gives the energies, forces and stresses, and our own optimiser moves the atoms and the cell, with the stress corrected for the finite cutoff. In our tests 14 of 17 magnets with up to four atoms gave a result, for 4 to 38 core-hours each, and most larger ones hadn't after three hours on 16 CPUs. Its stress missed its energy's slope by enough to move the volumes of elemental H, Mn and Fe by 4 to 5%, and its forces on Zr were noisy by up to 0.08 eV/Å. Two elements that it doesn't take here converged in it to energies that seem too low by over 0.1 eV per atom, and a compound could do the same.", "caveats": ["In our tests this functional took one or more elements, which it isn't run on, to energies that seem too low by over 0.1 eV per atom. A compound could do the same."]}, "structure": {"cell": {"a": 13.368, "b": 7.774, "c": 6.289}, "sites": [["Mg", "4a", 0, 0, 0], ["Mg", "4c", 0.231, 0.25, 0.4964], ["Ge", "4c", 0.4116, 0.25, 0.911], ["Se", "4c", 0.0722, 0.25, 0.7492], ["Se", "4c", 0.407, 0.25, 0.2814], ["Se", "8d", 0.1689, 0.514, 0.2438]], "relaxed_in": "OFR2", "starting_structure": "a calculated one from the Materials Project", "before_relaxation": {"space_group": "Pnma", "cell": {"a": 13.5, "b": 7.854, "c": 6.338}, "sites": [["Mg", "4a", 0, 0, 0], ["Mg", "4c", 0.2308, 0.25, 0.4973], ["Ge", "4c", 0.4114, 0.25, 0.9104], ["Se", "4c", 0.0708, 0.25, 0.7481], ["Se", "4c", 0.4071, 0.25, 0.2784], ["Se", "8d", 0.1681, 0.5156, 0.245]]}}, "values": {"volume_Å3_per_atom": 23.34, "density_g_per_cm3": 4.44, "formation_energy_eV_per_atom": -0.887, "band_gap_eV": 1.57, "least_direct_gap_eV": 1.72, "magnetic_order": "none"}, "notes_on_the_results": {"notes": ["Relaxed Mg₂GeSe₄: space group Pnma, 28 atoms in the primitive cell, 23.34 Å³ per atom, 4.44 g/cm³", "Neighbours: Mg1 has 6 Se (2 at 2.68, 2 at 2.69 and 2 at 2.73 Å) [MgSe₆ octahedron, angles 83 to 97°]. Mg2 has 6 Se at 2.65 to 2.75 Å [MgSe₆ octahedron, angles 82 to 98°]. Ge has 4 Se (1 at 2.33 and 3 at 2.37 Å) [GeSe₄ tetrahedron, angles 101 to 117°]. Se1 has 1 Ge at 2.37 Å and 3 Mg (1 at 2.65 and 2 at 2.68 Å). Se2 has 1 Ge at 2.33 Å and 3 Mg (2 at 2.69 and 1 at 2.71 Å). Se3 has 1 Ge at 2.37 Å and 3 Mg (1 at 2.72, 1 at 2.73 and 1 at 2.75 Å). The shortest Mg–Ge distance is 3.44 Å and Mg–Mg 3.89 Å.", "Formation energy: −0.887 eV per atom, from hcp Mg (space group P6_3/mmc), Ge (space group Fd-3m) and trigonal Se (space group P3_121).", "Magnetism: no moments survive from a start with parallel spins.", "Band gap (OFR2): 1.57 eV, indirect, from Γ to a point near k = (0, 0, 0.33). The least direct gap is 1.72 eV, at a point near k = (0, 0, 0.3). Here k is in the reciprocal axes of the conventional cell."]}, "run_times": {"this_calculation": ["The learned potential PET-MAD, first guess at the structure, which DFT may not use (28 atoms): 11 s on 4 vCPUs (Intel Xeon).", "VASP, OFR2 single point, 2 runs (28 atoms): 4.4 min (8 k-points, spin-polarised, light settings) and 6.7 min (36 k-points) on 16 vCPUs (AMD EPYC).", "The learned potential PET-OMat, finite-difference Hessian to precondition DFT's relaxation (28 atoms): 13 s on 4 vCPUs (Intel Xeon).", "VASP, OFR2 relaxation (28 atoms, 8 k-points, 3 steps): 6.3 min on 16 vCPUs (AMD EPYC).", "VASP, OFR2 single point with band energies (28 atoms, 18 k-points, bands at 60 k-points): 13 min on 16 vCPUs (AMD EPYC).", "Together these used 8.1 vCPU-hours."]}}